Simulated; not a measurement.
{"material": "Pd₅B₂ on ZnTe(110)", "family": "metallic compounds on III–V and II–VI semiconductors", "design": {"semiconductor": "ZnTe", "face": "(110)", "contact": "Pd5B2"}, "name": "Pd₅B₂ on ZnTe(110)", "semiconductor": "ZnTe", "semiconductor_face": "(110)", "contact": "Pd5B2", "contact_structure": "relaxed from COD 1525620", "contact_space_group": "C2/c", "spin": "none, so any magnetic order is left out", "terminating_element": null, "segregated_element": null, "method": "Periodic cells of alternating semiconductor and contact, each with two interfaces and its own orientation of the contact, which takes the strain. The learned potential PET-MAD chose each cell's endings and arrangement. Our DFT code then relaxed all but the semiconductor's middle in r²SCAN (PAW, 480 eV). A barrier joins r²SCAN's Fermi level to the bulk's HSE06 band edges through the electrostatic potential in that middle, with spin–orbit coupling in the valence edge. It and the interface energy are means of the cell's two interfaces. The interface energy is against the bulk semiconductor and the strained contact, whose strain energy is the learned potential's, at the chemical potentials given, and against the pure element for any added atoms. A relaxation has settled once its forces are under 0.12 eV/Å and the next step promises under 0.03 eV, or once they are under 0.35 eV/Å and two steps have gained under 0.03 eV.", "check_against_measurements": {"summary": "This method failed its comparison with measurements on such contacts. Against 47 published barriers of cleanly laid contacts on III–V crystals, nearly all pure metals and two on an antimony-covered face, it was 0.30 eV off (root mean square), and 0.19 eV too low on average. The difference between two contacts on one crystal was 0.22 eV off, which is worse than the 0.17 eV of predicting none, though the difference between two semiconductors under one metal did beat that. These compounds, the ordered alloys and interface energies are unchecked. So these values are this method's, and aren't known to be a real contact's.", "properties": {}}, "notes": ["every interface is clean and at 0 K; the search lets the outer 3 to 4 Å of each crystal mix, which for a reactive metal can take up most or all of the contact, as that may be only 11 Å thick", "the search is short and can miss the lowest arrangement, and the barriers have no image lowering or band bending", "the k-mesh is shifted to leave out the zone's centre, so states at a band's very edge aren't sampled; a negative barrier means that the Fermi level lies in the band, and its size is rough", "VASP supplied the band edges' small steps from the k-mesh to the true extrema, and the spin–orbit shift", "the comparison with measurements above has no II–VI crystal; in a separate one, electron barriers on ZnS, ZnTe and CdTe were nearly 0.4 eV too low"], "caution": "Some of these results are doubtful; see the notes after them.", "electron_barrier_eV": 1.15, "hole_barrier_eV": 0.8, "hse06_band_gap_eV": 1.96, "interface_energy_J_per_m2": 0.55, "values_are": "means over the cells", "cells_without_a_result": 0, "barrier_standard_error_eV": 0.1, "barrier_standard_error_is": "from the 0.14 eV by which such a contact's cells usually scatter", "chemical_potentials_against_the_elements_eV": {"Zn": -0.57, "Te": -0.57, "Pd": -0.19, "B": -0.47}, "cells": [{"contact_face": "(111)", "contact_strains_percent": [4.2, 0.8], "area_angstrom2": 105.8, "formula": "B24Pd72Te48Zn48", "electron_barrier_eV": 1.11, "hole_barrier_eV": 0.84, "interface_energy_J_per_m2": 0.53, "k_mesh": [4, 2, 1], "largest_force_eV_per_angstrom": 0.051, "relaxation_settled": true, "thickest_mixed_layer_angstrom": 0.0, "contact_atoms": 96, "contact_atoms_over_3.6_angstrom_from_the_semiconductors": 54, "structure_from_the_learned_potential": {"lattice_angstrom": [[-4.324, 6.115, 0.0], [-12.971, -6.115, 0.0], [1.108, 1.805, 37.356]], "species": ["B", "Pd", "Pd", "B", "Pd", "B", "B", "B", "Pd", "B", "Pd", "Pd", "B", "Pd", "Pd", "B", "Pd", "Pd", "Pd", "Pd", "Pd", "Pd", "Pd", "Pd", "Pd", "Pd", "Pd", "Pd", "Zn", "Zn", "Zn", "Te", "Te", "Zn", "Te", "Te", "Te", "Te", "Te", "Zn", "Zn", "Zn", "Te", "Zn", "Zn", "Zn", "Te", "Te", "Zn", "Te", "Te", "Zn", "Te", "Te", "Te", "Te", "Zn", "Zn", "Zn", "Zn", "Te", "Te", "Te", "Te", "Zn", "Zn", "Zn", "Zn", "Te", "Te", "Te", "Te", "Zn", "Zn", "Zn", "Zn", "Te", "Te", "Te", "Te", "Zn", "Zn", "Zn", "Zn", "Te", "Te", "Te", "Te", "Zn", "Zn", "Zn", "Zn", "Te", "Te", "Te", "Te", "Zn", "Zn", "Zn", "Zn", "Te", "Zn", "Te", "Te", "Zn", "Zn", "Te", "Zn", "Zn", "Zn", "Zn", "Te", "Te", "Te", "Zn", "Te", "Te", "Te", "Te", "Zn", "Te", "Zn", "Zn", "Zn", "Pd", "Pd", "Pd", "Pd", "Pd", "Pd", "Pd", "Pd", "Pd", "Pd", "Pd", "Pd", "Pd", "B", "Pd", "B", "Pd", "B", "Pd", "Pd", "B", "B", "B", "Pd", "B", "B", "Pd", "Pd", "Pd", "Pd", "Pd", "Pd", "Pd", "Pd", "Pd", "Pd", "Pd", "Pd", "Pd", "Pd", "Pd", "Pd", "B", "B", "Pd", "Pd", "B", "B", "B", "B", "Pd", "Pd", "B", "B", "Pd", "Pd", "Pd", "Pd", "Pd", "Pd", "Pd", "Pd", "Pd", "Pd", "Pd", "Pd", "Pd", "Pd"], "cartesian_positions_angstrom": [[-4.636, 1.484, -15.657], [-7.48, 0.101, -15.701], [-13.898, -3.016, -15.706], [-11.152, -1.58, -15.598], [-2.622, 0.719, -15.323], [-12.857, -4.877, -15.317], [-7.218, 4.753, -15.268], [-13.586, 1.645, -15.275], [-9.128, -2.34, -15.246], [-6.443, -1.739, -15.216], [-11.068, 2.248, -15.239], [-4.53, 5.214, -15.157], [-9.138, 1.288, -15.112], [-12.897, -0.424, -15.043], [-6.346, 2.808, -15.029], [-15.532, -1.799, -14.965], [-15.316, 0.588, -14.284], [-8.879, 3.746, -14.248], [-10.422, -0.118, -13.935], [-5.336, 0.458, -13.923], [-3.832, 2.838, -13.754], [-11.648, -2.648, -13.77], [-13.462, -4.754, -13.308], [-2.281, -1.049, -13.196], [-7.047, -1.652, -13.214], [-13.026, 1.796, -13.197], [-8.224, 1.149, -13.213], [-14.513, -1.955, -13.164], [-3.955, 5.158, -12.525], [-9.479, -1.933, -12.52], [-12.476, -0.584, -12.412], [-6.217, 2.521, -12.301], [-10.588, 1.995, -12.075], [-4.625, -1.031, -12.054], [-2.629, 1.44, -11.852], [-11.052, -4.471, -11.796], [-8.647, -1.495, -9.869], [-13.002, -1.465, -9.861], [-4.252, 4.704, -9.776], [-2.178, 3.072, -9.707], [-6.385, 3.218, -9.591], [-6.552, -3.067, -9.562], [-4.357, -1.6, -9.538], [-10.84, -2.939, -9.548], [-8.653, -0.034, -7.605], [-13.007, -0.04, -7.593], [-6.49, 1.519, -7.596], [-2.136, 1.546, -7.564], [-17.276, 0.02, -7.548], [-10.803, -4.584, -7.532], [-10.837, 1.45, -7.528], [-4.305, 0.071, -7.487], [-12.971, -1.529, -5.405], [-8.647, -1.529, -5.405], [-4.324, -1.529, -5.405], [-4.324, 4.586, -5.405], [-6.486, -3.057, -5.405], [-6.486, 3.057, -5.405], [-2.162, 3.057, -5.405], [-10.809, -3.057, -5.405], [-10.809, 1.529, -3.243], [-6.486, 1.529, -3.243], [-2.162, 1.529, -3.243], [-10.809, -4.586, -3.243], [-4.324, 0.0, -3.243], [0.0, 0.0, -3.243], [-12.971, 0.0, -3.243], [-8.647, 0.0, -3.243], [-4.324, -1.529, -1.081], [-4.324, 4.586, -1.081], [-12.971, -1.529, -1.081], [-8.647, -1.529, -1.081], [-2.162, 3.057, -1.081], [-10.809, -3.057, -1.081], [-6.486, -3.057, -1.081], [-6.486, 3.057, -1.081], [-2.162, 1.529, 1.081], [-10.809, -4.586, 1.081], [-10.809, 1.529, 1.081], [-6.486, 1.529, 1.081], [-12.971, 0.0, 1.081], [-8.647, 0.0, 1.081], [-4.324, 0.0, 1.081], [0.0, 0.0, 1.081], [-12.971, -1.529, 3.243], [-8.647, -1.529, 3.243], [-4.324, -1.529, 3.243], [-4.324, 4.586, 3.243], [-6.486, -3.057, 3.243], [-6.486, 3.057, 3.243], [-2.162, 3.057, 3.243], [-10.809, -3.057, 3.243], [-10.809, 1.529, 5.405], [-6.486, 1.529, 5.405], [-2.162, 1.529, 5.405], [-10.809, -4.586, 5.405], [-4.324, 0.0, 5.405], [0.0, 0.0, 5.405], [-12.971, 0.0, 5.405], [-8.647, 0.0, 5.405], [-4.324, -1.573, 7.507], [-15.13, -3.035, 7.519], [-8.673, -1.561, 7.533], [-12.974, -1.557, 7.535], [-6.508, -3.052, 7.562], [-6.45, 3.071, 7.57], [-4.293, 4.606, 7.621], [-10.826, -3.108, 7.619], [-8.618, 0.145, 9.495], [-4.35, 0.041, 9.543], [-13.027, 0.064, 9.561], [-2.133, 1.47, 9.633], [-10.844, 1.523, 9.744], [-6.451, 1.588, 9.774], [-17.238, -0.032, 9.828], [-10.818, -4.492, 9.913], [-4.253, -1.536, 11.711], [-8.496, -1.15, 11.845], [-13.25, -1.26, 11.953], [-1.83, 2.283, 12.074], [-4.719, 4.543, 12.166], [-11.285, 1.38, 12.422], [-9.982, -3.439, 12.451], [-6.754, 1.821, 12.547], [-15.584, -0.363, 13.158], [-10.859, -1.045, 13.178], [-9.174, 2.525, 13.251], [-12.397, -3.65, 13.243], [-4.175, 1.986, 13.212], [-5.922, -0.469, 13.36], [-7.698, -2.75, 13.837], [-7.009, 4.142, 13.8], [-1.264, 0.448, 13.846], [-13.356, 0.854, 13.897], [-8.487, 0.039, 14.252], [-14.899, -2.85, 14.352], [-4.481, 4.23, 15.008], [-14.648, -0.528, 15.061], [-10.873, 1.148, 15.068], [-8.193, 2.68, 15.09], [-6.298, 1.699, 15.146], [-12.988, -3.544, 15.242], [-10.3, -3.014, 15.214], [-12.681, -1.431, 15.313], [-3.647, 2.243, 15.242], [-10.237, -0.911, 15.248], [-6.642, -0.45, 15.336], [-3.864, 0.161, 15.309], [-8.284, -3.783, 15.614], [-1.847, -0.601, 15.611], [-11.988, -5.416, 15.642], [-5.556, -2.316, 15.72], [-8.171, -1.648, 16.443], [-1.65, 1.477, 16.426], [-7.179, 3.939, 16.6], [-13.676, 0.839, 16.669], [-8.61, 1.292, 16.721], [-15.162, -1.727, 16.792], [-10.788, -0.66, 17.254], [-4.38, 2.45, 17.226], [-12.382, -3.231, 17.322], [-5.97, -0.089, 17.313], [-11.468, 2.166, 17.613], [-5.01, 5.263, 17.59], [-9.761, -3.091, 18.354], [-3.302, 0.006, 18.315], [-6.948, -1.692, 18.35], [-13.463, -4.754, 18.342], [-15.808, 0.5, 18.576], [-9.316, 3.589, 18.551], [-9.575, 1.45, 18.593], [-16.115, -1.592, 18.662], [-13.036, 1.124, 18.75], [-6.598, 4.225, 18.718], [-6.861, 2.121, 18.777], [-13.322, -0.997, 18.787], [-11.364, -1.833, 19.018], [-4.889, 1.27, 19.01], [-8.541, -0.444, 19.038], [-2.082, 2.639, 19.041], [-11.162, 0.375, 19.761], [-4.708, 3.49, 19.779], [-5.908, -0.297, 20.039], [-12.366, -3.42, 20.043], [-7.48, -2.895, 20.125], [-1.012, 0.21, 20.117], [-14.018, 1.259, 20.601], [-7.532, 4.392, 20.605], [-15.47, -1.277, 20.748], [-9.005, 1.764, 20.683], [-10.154, -1.923, 20.959], [-3.712, 1.165, 20.947]]}, "structure_relaxed_in_r2scan": {"lattice_angstrom": [[-4.324, 6.115, 0.0], [-12.971, -6.115, 0.0], [1.106, 1.814, 37.345]], "species": ["B", "Pd", "Pd", "B", "Pd", "B", "B", "B", "Pd", "B", "Pd", "Pd", "B", "Pd", "Pd", "B", "Pd", "Pd", "Pd", "Pd", "Pd", "Pd", "Pd", "Pd", "Pd", "Pd", "Pd", "Pd", "Zn", "Zn", "Zn", "Te", "Te", "Zn", "Te", "Te", "Te", "Te", "Te", "Zn", "Zn", "Zn", "Te", "Zn", "Zn", "Zn", "Te", "Te", "Zn", "Te", "Te", "Zn", "Te", "Te", "Te", "Te", "Zn", "Zn", "Zn", "Zn", "Te", "Te", "Te", "Te", "Zn", "Zn", "Zn", "Zn", "Te", "Te", "Te", "Te", "Zn", "Zn", "Zn", "Zn", "Te", "Te", "Te", "Te", "Zn", "Zn", "Zn", "Zn", "Te", "Te", "Te", "Te", "Zn", "Zn", "Zn", "Zn", "Te", "Te", "Te", "Te", "Zn", "Zn", "Zn", "Zn", "Te", "Zn", "Te", "Te", "Zn", "Zn", "Te", "Zn", "Zn", "Zn", "Zn", "Te", "Te", "Te", "Zn", "Te", "Te", "Te", "Te", "Zn", "Te", "Zn", "Zn", "Zn", "Pd", "Pd", "Pd", "Pd", "Pd", "Pd", "Pd", "Pd", "Pd", "Pd", "Pd", "Pd", "Pd", "B", "Pd", "B", "Pd", "B", "Pd", "Pd", "B", "B", "B", "Pd", "B", "B", "Pd", "Pd", "Pd", "Pd", "Pd", "Pd", "Pd", "Pd", "Pd", "Pd", "Pd", "Pd", "Pd", "Pd", "Pd", "Pd", "B", "B", "Pd", "Pd", "B", "B", "B", "B", "Pd", "Pd", "B", "B", "Pd", "Pd", "Pd", "Pd", "Pd", "Pd", "Pd", "Pd", "Pd", "Pd", "Pd", "Pd", "Pd", "Pd"], "cartesian_positions_angstrom": [[-4.648, 1.469, -15.654], [-7.478, 0.102, -15.687], [-13.89, -3.01, -15.73], [-11.17, -1.59, -15.578], [-2.617, 0.711, -15.346], [-12.831, -4.88, -15.318], [-7.203, 4.745, -15.268], [-13.615, 1.644, -15.261], [-9.14, -2.35, -15.28], [-6.398, -1.73, -15.232], [-11.048, 2.253, -15.232], [-4.537, 5.198, -15.17], [-9.154, 1.235, -15.101], [-12.904, -0.409, -15.042], [-6.342, 2.804, -15.031], [-15.548, -1.829, -14.993], [-15.331, 0.565, -14.268], [-8.857, 3.762, -14.224], [-10.457, -0.145, -13.951], [-5.365, 0.455, -13.912], [-3.811, 2.82, -13.795], [-11.664, -2.669, -13.777], [-13.501, -4.776, -13.342], [-2.285, -1.04, -13.199], [-7.053, -1.671, -13.249], [-13.028, 1.804, -13.2], [-8.271, 1.113, -13.194], [-14.514, -1.995, -13.201], [-3.959, 5.148, -12.547], [-9.483, -1.936, -12.541], [-12.502, -0.601, -12.4], [-6.259, 2.479, -12.287], [-10.609, 2.027, -12.077], [-4.619, -0.989, -12.026], [-2.631, 1.48, -11.824], [-11.041, -4.475, -11.771], [-8.629, -1.485, -9.863], [-12.989, -1.444, -9.826], [-4.249, 4.719, -9.777], [-2.169, 3.1, -9.719], [-6.363, 3.203, -9.61], [-6.548, -3.069, -9.571], [-4.345, -1.614, -9.524], [-10.827, -2.909, -9.552], [-8.648, -0.032, -7.615], [-13.006, -0.028, -7.59], [-6.485, 1.524, -7.586], [-2.135, 1.558, -7.564], [-17.278, 0.025, -7.557], [-10.803, -4.572, -7.531], [-10.831, 1.456, -7.518], [-4.3, 0.074, -7.502], [-12.971, -1.529, -5.405], [-8.647, -1.529, -5.405], [-4.324, -1.529, -5.405], [-4.324, 4.586, -5.405], [-6.486, -3.057, -5.405], [-6.486, 3.057, -5.405], [-2.162, 3.057, -5.405], [-10.809, -3.057, -5.405], [-10.809, 1.529, -3.243], [-6.486, 1.529, -3.243], [-2.162, 1.529, -3.243], [-10.809, -4.586, -3.243], [-4.324, 0.0, -3.243], [0.0, 0.0, -3.243], [-12.971, 0.0, -3.243], [-8.647, 0.0, -3.243], [-4.324, -1.529, -1.081], [-4.324, 4.586, -1.081], [-12.971, -1.529, -1.081], [-8.647, -1.529, -1.081], [-2.162, 3.057, -1.081], [-10.809, -3.057, -1.081], [-6.486, -3.057, -1.081], [-6.486, 3.057, -1.081], [-2.162, 1.529, 1.081], [-10.809, -4.586, 1.081], [-10.809, 1.529, 1.081], [-6.486, 1.529, 1.081], [-12.971, 0.0, 1.081], [-8.647, 0.0, 1.081], [-4.324, 0.0, 1.081], [0.0, 0.0, 1.081], [-12.971, -1.529, 3.243], [-8.647, -1.529, 3.243], [-4.324, -1.529, 3.243], [-4.324, 4.586, 3.243], [-6.486, -3.057, 3.243], [-6.486, 3.057, 3.243], [-2.162, 3.057, 3.243], [-10.809, -3.057, 3.243], [-10.809, 1.529, 5.405], [-6.486, 1.529, 5.405], [-2.162, 1.529, 5.405], [-10.809, -4.586, 5.405], [-4.324, 0.0, 5.405], [0.0, 0.0, 5.405], [-12.971, 0.0, 5.405], [-8.647, 0.0, 5.405], [-4.324, -1.572, 7.508], [-15.135, -3.02, 7.519], [-8.674, -1.548, 7.529], [-12.97, -1.559, 7.521], [-6.516, -3.041, 7.561], [-6.446, 3.072, 7.58], [-4.297, 4.617, 7.609], [-10.821, -3.116, 7.632], [-8.629, 0.172, 9.498], [-4.338, 0.056, 9.554], [-13.043, 0.048, 9.566], [-2.127, 1.484, 9.611], [-10.868, 1.517, 9.717], [-6.448, 1.594, 9.772], [-17.231, -0.025, 9.843], [-10.808, -4.488, 9.907], [-4.239, -1.563, 11.686], [-8.542, -1.139, 11.82], [-13.283, -1.3, 11.947], [-1.849, 2.198, 12.076], [-4.73, 4.558, 12.144], [-11.278, 1.415, 12.394], [-9.984, -3.429, 12.483], [-6.767, 1.777, 12.566], [-15.577, -0.359, 13.149], [-10.898, -1.039, 13.168], [-9.167, 2.543, 13.3], [-12.407, -3.622, 13.271], [-4.175, 1.956, 13.214], [-5.876, -0.486, 13.406], [-7.71, -2.746, 13.841], [-7.024, 4.16, 13.841], [-1.208, 0.434, 13.858], [-13.342, 0.868, 13.912], [-8.477, 0.024, 14.245], [-14.92, -2.858, 14.344], [-4.476, 4.221, 15.011], [-14.636, -0.494, 15.049], [-10.879, 1.133, 15.055], [-8.163, 2.714, 15.115], [-6.295, 1.707, 15.16], [-13.023, -3.556, 15.264], [-10.29, -3.0, 15.253], [-12.7, -1.441, 15.313], [-3.672, 2.24, 15.246], [-10.236, -0.905, 15.223], [-6.652, -0.443, 15.346], [-3.85, 0.165, 15.348], [-8.263, -3.771, 15.603], [-1.846, -0.61, 15.621], [-11.976, -5.41, 15.631], [-5.549, -2.316, 15.734], [-8.16, -1.648, 16.445], [-1.647, 1.474, 16.417], [-7.163, 3.933, 16.626], [-13.665, 0.846, 16.67], [-8.618, 1.315, 16.724], [-15.159, -1.71, 16.784], [-10.796, -0.67, 17.236], [-4.391, 2.449, 17.226], [-12.391, -3.23, 17.321], [-5.972, -0.086, 17.315], [-11.47, 2.163, 17.622], [-4.994, 5.273, 17.592], [-9.753, -3.076, 18.355], [-3.292, 0.018, 18.342], [-6.952, -1.697, 18.355], [-13.467, -4.764, 18.328], [-15.796, 0.511, 18.55], [-9.311, 3.607, 18.54], [-9.561, 1.472, 18.604], [-16.088, -1.586, 18.653], [-13.072, 1.104, 18.734], [-6.614, 4.229, 18.74], [-6.869, 2.117, 18.799], [-13.336, -1.013, 18.801], [-11.363, -1.829, 18.997], [-4.89, 1.278, 19.012], [-8.538, -0.44, 19.023], [-2.088, 2.626, 19.016], [-11.166, 0.371, 19.747], [-4.707, 3.492, 19.768], [-5.902, -0.295, 20.04], [-12.365, -3.421, 20.043], [-7.465, -2.874, 20.137], [-1.004, 0.211, 20.114], [-14.026, 1.262, 20.592], [-7.534, 4.382, 20.616], [-15.477, -1.274, 20.732], [-9.016, 1.757, 20.672], [-10.158, -1.928, 20.953], [-3.708, 1.168, 20.947]]}}, {"contact_face": "(100)", "contact_strains_percent": [2.9, -5.8], "area_angstrom2": 105.8, "formula": "B40Pd115Te48Zn48", "electron_barrier_eV": 1.19, "hole_barrier_eV": 0.76, "interface_energy_J_per_m2": 0.57, "rough_electron_barriers_at_the_semiconductors_upper_and_lower_faces_from_the_field_in_its_middle_eV": [1.04, 1.35], "k_mesh": [4, 2, 1], "largest_force_eV_per_angstrom": 0.057, "relaxation_settled": true, "thickest_mixed_layer_angstrom": 2.0, "contact_atoms": 155, "contact_atoms_over_3.6_angstrom_from_the_semiconductors": 108, "structure_from_the_learned_potential": {"lattice_angstrom": [[4.324, 6.115, 0.0], [-12.971, 6.115, 0.0], [-1.701, 2.79, 44.021]], "species": ["Pd", "Pd", "Pd", "Pd", "Pd", "Pd", "Pd", "Pd", "B", "B", "B", "B", "B", "B", "Pd", "Pd", "B", "Pd", "Pd", "Pd", "B", "Pd", "Pd", "Pd", "Pd", "Pd", "Pd", "Pd", "Pd", "Pd", "Pd", "Pd", "Zn", "Zn", "Zn", "Zn", "Pd", "Te", "Te", "Te", "Te", "Te", "Te", "Te", "Te", "Zn", "Zn", "Zn", "Zn", "Zn", "Zn", "Te", "Zn", "Zn", "Te", "Te", "Te", "Te", "Te", "Te", "Te", "Zn", "Zn", "Zn", "Zn", "Te", "Te", "Te", "Te", "Zn", "Zn", "Zn", "Zn", "Te", "Te", "Te", "Te", "Zn", "Zn", "Zn", "Zn", "Te", "Te", "Te", "Te", "Zn", "Zn", "Zn", "Zn", "Te", "Te", "Te", "Te", "Zn", "Zn", "Zn", "Zn", "Te", "Te", "Te", "Te", "Zn", "Zn", "Zn", "Zn", "Zn", "Te", "Te", "Te", "Zn", "Zn", "Zn", "Te", "Zn", "Zn", "Zn", "Zn", "Te", "Te", "Te", "Te", "Te", "Te", "Pd", "Pd", "Te", "Pd", "Te", "Zn", "Zn", "Zn", "Pd", "Pd", "Pd", "Pd", "Pd", "Pd", "Pd", "Zn", "Pd", "Pd", "Pd", "Pd", "Pd", "Pd", "Pd", "Pd", "B", "B", "B", "B", "B", "B", "B", "B", "Pd", "Pd", "Pd", "Pd", "Pd", "Pd", "Pd", "Pd", "Pd", "Pd", "Pd", "Pd", "Pd", "Pd", "Pd", "Pd", "Pd", "Pd", "Pd", "Pd", "Pd", "Pd", "Pd", "Pd", "B", "B", "B", "B", "B", "B", "B", "B", "Pd", "Pd", "Pd", "Pd", "Pd", "Pd", "Pd", "Pd", "Pd", "Pd", "Pd", "Pd", "Pd", "Pd", "Pd", "Pd", "B", "B", "B", "B", "B", "B", "B", "B", "Pd", "Pd", "Pd", "Pd", "Pd", "Pd", "Pd", "Pd", "Pd", "Pd", "Pd", "Pd", "Pd", "Pd", "Pd", "Pd", "Pd", "Pd", "Pd", "Pd", "Pd", "Pd", "Pd", "Pd", "B", "B", "B", "B", "B", "B", "B", "B", "Pd", "Pd", "Pd", "Pd", "Pd", "Pd", "Pd", "Pd"], "cartesian_positions_angstrom": [[-5.187, 5.936, -16.344], [-1.253, 1.545, -16.316], [-2.334, 6.093, -16.317], [1.328, 2.903, -16.302], [-7.75, 4.541, -16.289], [-6.273, 10.535, -16.264], [-8.85, 9.101, -16.265], [0.245, 7.502, -16.222], [0.474, 1.375, -15.072], [-3.804, 6.814, -14.995], [-7.18, 9.056, -14.976], [-6.063, 4.514, -14.961], [-0.697, 6.086, -14.928], [-2.683, 2.274, -14.88], [-4.977, 8.521, -14.911], [-2.068, 8.501, -14.896], [-10.254, 9.899, -14.864], [-7.586, 6.898, -14.869], [-8.615, 11.49, -14.853], [-1.03, 3.968, -14.852], [-9.187, 5.168, -14.822], [-3.886, 4.002, -14.823], [-10.404, 6.894, -14.793], [1.469, 5.474, -14.781], [-1.17, 1.434, -13.637], [1.261, 2.922, -13.581], [-5.301, 6.073, -13.577], [-2.379, 6.064, -13.524], [-7.706, 4.373, -13.497], [-6.356, 10.411, -13.462], [-8.823, 9.046, -13.464], [0.168, 7.54, -13.405], [-0.087, 4.969, -12.598], [-4.892, 3.844, -12.477], [-8.649, 6.443, -12.377], [-8.625, 11.532, -12.297], [-2.36, 3.578, -12.265], [-6.454, 8.061, -12.029], [-2.528, 8.231, -12.02], [-10.965, 7.463, -11.68], [1.907, 7.122, -11.386], [-4.279, 4.701, -9.848], [-8.603, 4.807, -9.839], [-0.066, 4.48, -9.826], [-8.673, 10.634, -9.74], [-6.372, 9.323, -9.625], [2.129, 3.025, -9.588], [-2.252, 3.049, -9.573], [-6.476, 3.275, -9.549], [-0.03, 6.055, -7.628], [-8.671, 12.199, -7.586], [-2.143, 7.655, -7.586], [-8.626, 6.133, -7.568], [-4.306, 6.144, -7.564], [-6.454, 7.671, -7.577], [-2.197, 1.469, -7.498], [-10.83, 7.594, -7.493], [-8.647, 4.586, -5.405], [-4.324, 4.586, -5.405], [-8.647, 10.701, -5.405], [0.0, 4.586, -5.405], [-6.486, 9.172, -5.405], [-6.486, 3.057, -5.405], [2.162, 3.057, -5.405], [-2.162, 3.057, -5.405], [-6.486, 7.643, -3.243], [-2.162, 7.643, -3.243], [-10.809, 7.643, -3.243], [-2.162, 1.529, -3.243], [-8.647, 6.115, -3.243], [-4.324, 6.115, -3.243], [-12.971, 6.115, -3.243], [0.0, 6.115, -3.243], [-8.647, 4.586, -1.081], [-4.324, 4.586, -1.081], [-8.647, 10.701, -1.081], [0.0, 4.586, -1.081], [-6.486, 9.172, -1.081], [-6.486, 3.057, -1.081], [-10.809, 9.172, -1.081], [-2.162, 3.057, -1.081], [-6.486, 7.643, 1.081], [-2.162, 7.643, 1.081], [-10.809, 7.643, 1.081], [-2.162, 1.529, 1.081], [-8.647, 6.115, 1.081], [-4.324, 6.115, 1.081], [-12.971, 6.115, 1.081], [0.0, 6.115, 1.081], [-8.647, 4.586, 3.243], [-4.324, 4.586, 3.243], [-8.647, 10.701, 3.243], [0.0, 4.586, 3.243], [-6.486, 9.172, 3.243], [-6.486, 3.057, 3.243], [-10.809, 9.172, 3.243], [-2.162, 3.057, 3.243], [-6.486, 7.643, 5.405], [-2.162, 7.643, 5.405], [-10.809, 7.643, 5.405], [-2.162, 1.529, 5.405], [-8.647, 6.115, 5.405], [-4.324, 6.115, 5.405], [-12.971, 6.115, 5.405], [0.0, 6.115, 5.405], [-2.117, 3.151, 7.474], [-8.67, 4.488, 7.484], [-8.666, 10.72, 7.547], [-4.322, 4.577, 7.564], [-2.155, 9.141, 7.574], [-6.533, 9.13, 7.597], [-10.786, 9.145, 7.603], [0.063, 4.627, 7.624], [-0.107, 0.221, 9.556], [-8.748, 6.002, 9.575], [-4.253, 6.117, 9.681], [0.14, 6.287, 9.69], [-6.546, 7.495, 9.728], [-2.119, 7.684, 9.779], [-10.789, 7.632, 9.819], [-2.154, 1.857, 9.849], [-8.541, 10.358, 11.349], [-8.807, 4.377, 11.721], [2.383, 6.152, 11.831], [-4.588, 7.803, 11.802], [-4.291, 4.421, 11.915], [-2.165, 9.116, 12.03], [-0.143, 5.026, 12.138], [-7.003, 7.886, 12.534], [-9.993, 8.124, 12.569], [-12.46, 6.659, 12.59], [-2.168, 2.815, 12.691], [-6.688, 10.54, 13.258], [-0.417, 7.393, 13.358], [0.73, 2.932, 13.493], [-8.459, 6.074, 13.58], [-5.598, 5.905, 13.612], [-9.667, 10.495, 13.69], [-3.022, 7.317, 13.758], [-1.789, 5.154, 14.475], [-4.221, 3.696, 14.5], [-7.172, 3.776, 14.561], [-5.366, 8.477, 14.586], [-0.945, 0.988, 14.619], [1.016, 5.463, 14.623], [-10.885, 6.942, 14.635], [-8.245, 8.493, 14.696], [-2.182, 2.948, 14.747], [-5.638, 4.795, 15.644], [2.78, 5.33, 15.788], [-9.082, 6.873, 15.826], [-0.474, 6.162, 15.863], [0.698, 1.726, 15.904], [-6.797, 9.415, 15.906], [-3.729, 8.453, 15.954], [-9.528, 4.802, 15.952], [-4.064, 6.329, 15.991], [-8.074, 11.044, 15.993], [-1.636, 7.872, 16.002], [2.328, 3.273, 16.07], [-6.989, 6.369, 16.08], [-0.609, 3.294, 16.115], [-3.177, 1.746, 16.129], [-5.465, 8.497, 17.328], [-10.861, 6.962, 17.352], [1.013, 5.417, 17.348], [-4.447, 3.917, 17.291], [-1.832, 5.358, 17.366], [-7.289, 3.821, 17.331], [-8.346, 8.393, 17.387], [-0.798, 0.721, 17.359], [-5.729, 5.917, 18.634], [-6.808, 10.507, 18.582], [0.739, 2.835, 18.625], [-0.34, 7.461, 18.623], [-3.196, 7.482, 18.62], [-8.604, 5.942, 18.639], [-9.686, 10.535, 18.663], [-2.15, 2.906, 18.653], [-5.86, 3.026, 18.743], [-6.985, 7.539, 18.823], [-12.381, 6.014, 18.819], [-0.502, 4.474, 18.796], [-3.616, 5.412, 18.752], [-4.694, 10.0, 18.839], [-10.114, 8.474, 18.83], [1.771, 6.95, 18.817], [-5.584, 8.497, 20.086], [-10.986, 6.955, 20.105], [0.891, 5.435, 20.09], [-4.475, 3.914, 20.075], [-7.321, 3.758, 20.092], [-8.433, 8.341, 20.128], [-0.868, 0.709, 20.11], [-1.951, 5.298, 20.106], [-4.187, 6.43, 21.133], [-9.574, 4.889, 21.132], [2.292, 3.366, 21.14], [-3.109, 1.831, 21.148], [-1.619, 7.815, 21.165], [-7.02, 6.281, 21.164], [-8.106, 10.87, 21.158], [-0.549, 3.228, 21.171], [-7.893, 4.76, 22.414], [-8.985, 9.348, 22.412], [-1.418, 1.702, 22.421], [-2.491, 6.29, 22.4], [-5.622, 7.239, 22.445], [-11.029, 5.702, 22.431], [0.852, 4.171, 22.45], [-4.544, 2.645, 22.451], [-3.984, 8.818, 22.598], [-9.402, 7.288, 22.61], [2.489, 5.76, 22.61], [-2.912, 4.23, 22.604], [-5.784, 4.276, 22.641], [-6.875, 8.864, 22.637], [0.687, 1.214, 22.647], [-0.388, 5.803, 22.641], [-9.648, 4.852, 23.88], [2.238, 3.319, 23.889], [-3.163, 1.802, 23.906], [-4.232, 6.379, 23.881], [-1.715, 7.803, 23.921], [-7.128, 6.274, 23.915], [-8.213, 10.856, 23.92], [-0.649, 3.208, 23.933], [-5.579, 8.375, 25.149], [-10.994, 6.839, 25.186], [0.906, 5.32, 25.174], [-4.504, 3.794, 25.208], [-7.373, 3.836, 25.209], [-8.474, 8.417, 25.213], [-0.905, 0.773, 25.238], [-1.97, 5.372, 25.21], [-5.746, 5.431, 25.36], [-6.845, 9.991, 25.376], [0.725, 2.35, 25.379], [-0.335, 6.954, 25.391], [-3.47, 7.891, 25.395], [-8.884, 6.355, 25.396], [3.002, 4.82, 25.407], [-2.398, 3.315, 25.422], [-9.744, 4.822, 26.626], [2.14, 3.289, 26.641], [-3.247, 1.782, 26.67], [-4.344, 6.378, 26.634], [-7.19, 6.218, 26.665], [-8.282, 10.824, 26.676], [-0.706, 3.179, 26.688], [-1.772, 7.782, 26.672]]}, "structure_relaxed_in_r2scan": {"lattice_angstrom": [[4.324, 6.115, 0.0], [-12.971, 6.115, 0.0], [-1.659, 2.802, 43.995]], "species": ["Pd", "Pd", "Pd", "Pd", "Pd", "Pd", "Pd", "Pd", "B", "B", "B", "B", "B", "B", "Pd", "Pd", "B", "Pd", "Pd", "Pd", "B", "Pd", "Pd", "Pd", "Pd", "Pd", "Pd", "Pd", "Pd", "Pd", "Pd", "Pd", "Zn", "Zn", "Zn", "Zn", "Pd", "Te", "Te", "Te", "Te", "Te", "Te", "Te", "Te", "Zn", "Zn", "Zn", "Zn", "Zn", "Zn", "Te", "Zn", "Zn", "Te", "Te", "Te", "Te", "Te", "Te", "Te", "Zn", "Zn", "Zn", "Zn", "Te", "Te", "Te", "Te", "Zn", "Zn", "Zn", "Zn", "Te", "Te", "Te", "Te", "Zn", "Zn", "Zn", "Zn", "Te", "Te", "Te", "Te", "Zn", "Zn", "Zn", "Zn", "Te", "Te", "Te", "Te", "Zn", "Zn", "Zn", "Zn", "Te", "Te", "Te", "Te", "Zn", "Zn", "Zn", "Zn", "Zn", "Te", "Te", "Te", "Zn", "Zn", "Zn", "Te", "Zn", "Zn", "Zn", "Zn", "Te", "Te", "Te", "Te", "Te", "Te", "Pd", "Pd", "Te", "Pd", "Te", "Zn", "Zn", "Zn", "Pd", "Pd", "Pd", "Pd", "Pd", "Pd", "Pd", "Zn", "Pd", "Pd", "Pd", "Pd", "Pd", "Pd", "Pd", "Pd", "B", "B", "B", "B", "B", "B", "B", "B", "Pd", "Pd", "Pd", "Pd", "Pd", "Pd", "Pd", "Pd", "Pd", "Pd", "Pd", "Pd", "Pd", "Pd", "Pd", "Pd", "Pd", "Pd", "Pd", "Pd", "Pd", "Pd", "Pd", "Pd", "B", "B", "B", "B", "B", "B", "B", "B", "Pd", "Pd", "Pd", "Pd", "Pd", "Pd", "Pd", "Pd", "Pd", "Pd", "Pd", "Pd", "Pd", "Pd", "Pd", "Pd", "B", "B", "B", "B", "B", "B", "B", "B", "Pd", "Pd", "Pd", "Pd", "Pd", "Pd", "Pd", "Pd", "Pd", "Pd", "Pd", "Pd", "Pd", "Pd", "Pd", "Pd", "Pd", "Pd", "Pd", "Pd", "Pd", "Pd", "Pd", "Pd", "B", "B", "B", "B", "B", "B", "B", "B", "Pd", "Pd", "Pd", "Pd", "Pd", "Pd", "Pd", "Pd"], "cartesian_positions_angstrom": [[-5.218, 5.964, -16.33], [-1.277, 1.519, -16.325], [-2.355, 6.086, -16.322], [1.277, 2.956, -16.279], [-7.762, 4.539, -16.27], [-6.278, 10.566, -16.261], [-8.883, 9.09, -16.271], [0.223, 7.528, -16.228], [0.469, 1.354, -15.114], [-3.808, 6.838, -14.996], [-7.204, 9.103, -14.99], [-6.051, 4.492, -14.966], [-0.686, 6.066, -14.949], [-2.675, 2.29, -14.887], [-4.999, 8.545, -14.891], [-2.093, 8.48, -14.908], [-10.243, 9.937, -14.867], [-7.588, 6.919, -14.888], [-8.617, 11.487, -14.885], [-1.021, 3.964, -14.873], [-9.17, 5.232, -14.813], [-3.9, 4.013, -14.829], [-10.409, 6.947, -14.847], [1.472, 5.506, -14.798], [-1.132, 1.465, -13.64], [1.289, 2.963, -13.562], [-5.308, 6.076, -13.58], [-2.364, 6.034, -13.546], [-7.708, 4.363, -13.504], [-6.356, 10.486, -13.482], [-8.822, 9.069, -13.469], [0.164, 7.536, -13.42], [-0.108, 4.979, -12.563], [-4.851, 3.88, -12.436], [-8.616, 6.463, -12.42], [-8.652, 11.557, -12.302], [-2.346, 3.541, -12.272], [-6.428, 8.114, -12.056], [-2.458, 8.218, -12.018], [-10.934, 7.442, -11.683], [1.911, 7.043, -11.404], [-4.275, 4.688, -9.802], [-8.584, 4.782, -9.832], [-0.065, 4.454, -9.778], [-8.665, 10.622, -9.734], [-6.364, 9.315, -9.625], [2.137, 3.013, -9.597], [-2.248, 3.017, -9.625], [-6.461, 3.255, -9.531], [-0.019, 6.048, -7.633], [-8.676, 12.196, -7.598], [-2.14, 7.641, -7.562], [-8.627, 6.116, -7.58], [-4.308, 6.151, -7.548], [-6.459, 7.665, -7.568], [-2.197, 1.475, -7.509], [-10.824, 7.586, -7.49], [-8.647, 4.586, -5.405], [-4.324, 4.586, -5.405], [-8.647, 10.701, -5.405], [0.0, 4.586, -5.405], [-6.486, 9.172, -5.405], [-6.486, 3.057, -5.405], [2.162, 3.057, -5.405], [-2.162, 3.057, -5.405], [-6.486, 7.643, -3.243], [-2.162, 7.643, -3.243], [-10.809, 7.643, -3.243], [-2.162, 1.529, -3.243], [-8.647, 6.115, -3.243], [-4.324, 6.115, -3.243], [-12.971, 6.115, -3.243], [0.0, 6.115, -3.243], [-8.647, 4.586, -1.081], [-4.324, 4.586, -1.081], [-8.647, 10.701, -1.081], [0.0, 4.586, -1.081], [-6.486, 9.172, -1.081], [-6.486, 3.057, -1.081], [-10.809, 9.172, -1.081], [-2.162, 3.057, -1.081], [-6.486, 7.643, 1.081], [-2.162, 7.643, 1.081], [-10.809, 7.643, 1.081], [-2.162, 1.529, 1.081], [-8.647, 6.115, 1.081], [-4.324, 6.115, 1.081], [-12.971, 6.115, 1.081], [0.0, 6.115, 1.081], [-8.647, 4.586, 3.243], [-4.324, 4.586, 3.243], [-8.647, 10.701, 3.243], [0.0, 4.586, 3.243], [-6.486, 9.172, 3.243], [-6.486, 3.057, 3.243], [-10.809, 9.172, 3.243], [-2.162, 3.057, 3.243], [-6.486, 7.643, 5.405], [-2.162, 7.643, 5.405], [-10.809, 7.643, 5.405], [-2.162, 1.529, 5.405], [-8.647, 6.115, 5.405], [-4.324, 6.115, 5.405], [-12.971, 6.115, 5.405], [0.0, 6.115, 5.405], [-2.104, 3.144, 7.482], [-8.668, 4.49, 7.486], [-8.662, 10.738, 7.562], [-4.318, 4.568, 7.55], [-2.155, 9.132, 7.59], [-6.535, 9.132, 7.609], [-10.788, 9.159, 7.598], [0.063, 4.648, 7.628], [-0.124, 0.236, 9.598], [-8.787, 5.978, 9.604], [-4.252, 6.1, 9.678], [0.166, 6.3, 9.73], [-6.558, 7.475, 9.718], [-2.112, 7.678, 9.788], [-10.798, 7.643, 9.805], [-2.149, 1.89, 9.863], [-8.517, 10.342, 11.335], [-8.882, 4.35, 11.746], [2.352, 6.12, 11.778], [-4.597, 7.782, 11.726], [-4.307, 4.41, 11.911], [-2.21, 9.135, 12.044], [-0.178, 5.004, 12.162], [-7.0, 7.85, 12.538], [-9.994, 8.105, 12.55], [-12.526, 6.663, 12.609], [-2.145, 2.798, 12.715], [-6.724, 10.559, 13.28], [-0.47, 7.387, 13.404], [0.732, 2.91, 13.509], [-8.456, 6.044, 13.599], [-5.564, 5.901, 13.626], [-9.67, 10.495, 13.676], [-3.062, 7.267, 13.74], [-1.798, 5.137, 14.511], [-4.218, 3.684, 14.51], [-7.182, 3.777, 14.566], [-5.358, 8.499, 14.577], [-0.967, 0.977, 14.65], [1.005, 5.458, 14.612], [-10.87, 6.93, 14.625], [-8.244, 8.48, 14.681], [-2.194, 2.928, 14.761], [-5.632, 4.807, 15.621], [2.76, 5.328, 15.803], [-9.08, 6.879, 15.844], [-0.464, 6.206, 15.839], [0.693, 1.704, 15.868], [-6.804, 9.436, 15.881], [-3.73, 8.441, 15.959], [-9.546, 4.806, 15.998], [-4.077, 6.331, 16.04], [-8.104, 11.046, 15.988], [-1.647, 7.886, 16.015], [2.321, 3.263, 16.052], [-6.999, 6.348, 16.105], [-0.607, 3.279, 16.135], [-3.178, 1.729, 16.155], [-5.493, 8.482, 17.314], [-10.892, 6.955, 17.349], [0.993, 5.398, 17.342], [-4.469, 3.908, 17.29], [-1.836, 5.354, 17.36], [-7.311, 3.81, 17.336], [-8.371, 8.396, 17.371], [-0.813, 0.717, 17.387], [-5.737, 5.892, 18.661], [-6.815, 10.489, 18.609], [0.74, 2.821, 18.661], [-0.354, 7.447, 18.635], [-3.218, 7.487, 18.65], [-8.622, 5.96, 18.65], [-9.71, 10.524, 18.665], [-2.166, 2.92, 18.664], [-5.875, 3.014, 18.755], [-6.992, 7.516, 18.819], [-12.405, 5.978, 18.858], [-0.511, 4.458, 18.802], [-3.612, 5.401, 18.727], [-4.695, 10.006, 18.834], [-10.111, 8.456, 18.838], [1.761, 6.96, 18.818], [-5.562, 8.469, 20.07], [-10.964, 6.93, 20.1], [0.912, 5.416, 20.077], [-4.453, 3.89, 20.062], [-7.312, 3.802, 20.084], [-8.413, 8.379, 20.112], [-0.867, 0.747, 20.116], [-1.942, 5.335, 20.089], [-4.204, 6.392, 21.138], [-9.586, 4.857, 21.137], [2.293, 3.345, 21.14], [-3.13, 1.798, 21.144], [-1.643, 7.845, 21.159], [-7.045, 6.314, 21.167], [-8.133, 10.903, 21.159], [-0.564, 3.262, 21.17], [-7.895, 4.771, 22.414], [-8.973, 9.358, 22.406], [-1.416, 1.717, 22.397], [-2.488, 6.303, 22.386], [-5.612, 7.26, 22.427], [-11.016, 5.724, 22.409], [0.877, 4.201, 22.424], [-4.53, 2.673, 22.433], [-3.974, 8.818, 22.587], [-9.383, 7.297, 22.598], [2.509, 5.768, 22.61], [-2.897, 4.236, 22.584], [-5.779, 4.293, 22.601], [-6.863, 8.888, 22.593], [0.701, 1.232, 22.617], [-0.38, 5.82, 22.606], [-9.646, 4.866, 23.883], [2.243, 3.325, 23.882], [-3.158, 1.807, 23.896], [-4.23, 6.381, 23.881], [-1.704, 7.809, 23.904], [-7.114, 6.285, 23.91], [-8.199, 10.866, 23.92], [-0.64, 3.216, 23.919], [-5.566, 8.387, 25.139], [-10.981, 6.851, 25.198], [0.913, 5.322, 25.184], [-4.479, 3.808, 25.19], [-7.362, 3.84, 25.182], [-8.466, 8.428, 25.204], [-0.894, 0.795, 25.24], [-1.963, 5.384, 25.196], [-5.741, 5.422, 25.373], [-6.835, 9.984, 25.403], [0.743, 2.359, 25.377], [-0.333, 6.951, 25.375], [-3.452, 7.894, 25.374], [-8.867, 6.362, 25.388], [3.016, 4.84, 25.383], [-2.37, 3.312, 25.408], [-9.712, 4.834, 26.627], [2.19, 3.292, 26.621], [-3.216, 1.782, 26.646], [-4.312, 6.388, 26.625], [-7.163, 6.25, 26.653], [-8.255, 10.874, 26.663], [-0.662, 3.241, 26.671], [-1.738, 7.83, 26.648]]}}], "notes_on_the_results": {"notes": ["the chemical potentials given are in the middle of the range that the two crystals allow; the search could add or remove atoms at those, as if from a reservoir, and the interface energy includes what that gained; had the two crystals been their only source, with pure elements left over, the same cells would give about 0.7 J/m², or less if those elements reacted in turn", "in 1 of its 2 cells the two crystals have mixed, so the interface isn't abrupt: the barrier there is that of the mixed layer found, and not of the contact's own crystal and face, and the interface energy includes the heat of that reaction, as far as this thin cell and short search let it go", "the calculated gap is 0.2 to 0.4 eV narrower than the measured one"]}, "run_times": ["structure search with the learned potential PET-MAD, 3 runs (192 to 251 atoms): 965 to 1,616 s each on 16 vCPUs (AMD EPYC).", "r²SCAN relaxation in our DFT code, 2 runs (192 to 251 atoms): 267 to 271 s each on 60 vCPUs (AMD EPYC).", "r²SCAN single point in our DFT code (192 atoms): 369 s on 60 vCPUs (AMD EPYC).", "r²SCAN single point in our DFT code (251 atoms): 554 s on 60 vCPUs (AMD EPYC)."]}